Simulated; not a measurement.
{"conductor": "Al3Sc (L12)", "space_group": "Pm-3m (221)", "shape": "a free-standing (111) film", "atoms_in_the_bare_cut's_repeat": "Al9Sc3", "cover_on_the_upper_face": "H", "nominal_thickness_nm_at_r²SCAN's_lattice": 0.71, "series": ["The (111) films of Al3Sc (L12), with H on the upper face", "Covers on the 0.71 nm (111) film of Al3Sc (L12)"], "about": "The ballistic conductance counts the channels that are open along the current, with the atoms at rest. It's the most that this perfect periodic structure could pass, with ideal contacts, and isn't a resistivity: a real line conducts far less once it's longer than a mean free path, and roughness can scatter its surface's states most.", "method": "Plane-wave PAW DFT in VASP, in r²SCAN, PBEsol and RPBE, at 450 eV, with the datasets H, Al and Sc_sv, about 13 Å of vacuum and no dipole correction. The structure is r²SCAN's, and in PBEsol and RPBE it's scaled evenly to that method's own bulk volume, without being relaxed again. The self-consistent run, which gives the work function, has a Gaussian smearing of 0.06 eV, and k-points that span 60 Å or more. In its fixed potential we took the bands and their slopes at 757 k-points in r²SCAN, on a mesh that is 3 times as fine near the Fermi level. Our own script then continued each level linearly across its cell of that mesh, found the chemical potential at 300 K, and averaged the number of open channels over the electrons' energies. The bulk's values are calculated likewise, along the same direction. The nominal thickness is that of a layer that holds the conductor's atoms at the bulk's mean volume for an atom. The adsorption energy is over the bare film and half of a molecule of H2, at 0 K and with no zero-point energy, so a negative one binds. 1 fΩ m² is 10⁻¹⁵ Ω m², and one quantum is 77.5 µS.", "structure_found_by": "It's a flat cut through the crystal. It keeps r²SCAN's bulk lattice along its plane, in the shortest repeat. PBEsol relaxed all its atoms, both as cut and from a shaken start with no symmetry. The shaken one ended no lower, to within 5 meV, so r²SCAN then relaxed the other. Longer repeats and other packings weren't searched, so it needn't be the lowest form, and a real film might reconstruct or break up. One H atom in each repeat was then set on the upper face at 6 places in turn, and the whole film was shaken and relaxed in PBEsol. Those ended up to 1.13 eV apart, and r²SCAN relaxed the lowest, in any symmetry that it nearly had and that cost it no energy. It did the same for the next that was over 0.02 eV higher, and this is the lower of the two. Other coverages, other orders and starts beneath the face weren't tried. The cover has one atom in each repeat of the bare film, or 3.5 per nm². It's perfectly ordered, so it changes the bands but scatters nothing. Its atoms lie 5.8 Å apart, in rows that are 5.0 Å apart and run at 0° to [10-1] and 90° to [1-21]. r²SCAN's relaxation has 0.1 eV of smearing, and k-points that span 40 Å or more. With those it also tried a start with parallel moments and one with mixed signs. No moment of 0.1 μB stayed that lowers the cell by 3 meV, so the final runs start with no spin.", "tests": "Our sums gave free electrons' exact conductance within 1% in one, two and three dimensions, but they can miscount at a node or a small gap, usually upwards, unless the mesh there is very fine. Several metals' bulk conductances are within about 1% of those that a second code, our DFT code, gave by another method, and CoSi's and CuAl2's within 3%. A finer mesh moved most tested bulks' by at most about 1%. In seven films, of Cu, Ru, Mo, NiAl, MoP, CoSi and NbAs, a cutoff of 600 eV, 5 Å more vacuum, denser k-points or a finer mesh for the bands moved r²SCAN's conductance by at most 1.1%, its excess energy by 0.4% and its work function by 0.03 eV (0.7%). ", "lab_check": "The conductance hasn't been checked against measurements. The work functions missed our check, on 24 clean faces of ten elements, in films of 1.5 nm or more, against Derry, Kern and Worth's recommended values (as arXiv:1902.07811 quotes them). On average r²SCAN's were 0.28 eV (5.9%) off, PBEsol's 0.20 eV (4.2%) and RPBE's 0.41 eV (8.7%), mostly too low, where our mark was 5%. Their changes between faces were 38 to 43% off, against a mark of 35%, though about 89% had the right sign.", "doubts": ["Some of these results are doubtful; see the notes after them."], "results": {"r²SCAN": {"ballistic_conductance_along": {"[10-1]": {"in_quanta_of_2e2_over_h_per_nm_of_width": 3.2, "per_area_of_the_cross_section_per_fOhm_m2": 0.351, "the_bulk's_per_fOhm_m2": 0.571, "over_the_bulk's": 0.614, "over_the_bare_film's": 1.28, "quanta_with_the_chemical_potential_shifted_by_eV": {"-0.2": 3.87, "-0.1": 3.28, "+0.1": 3.12, "+0.2": 4.23}, "conductivity_over_the_bulk's_if_all_states_had_one_lifetime": 0.303}, "[1-21]": {"in_quanta_of_2e2_over_h_per_nm_of_width": 3.28, "per_area_of_the_cross_section_per_fOhm_m2": 0.359, "the_bulk's_per_fOhm_m2": 0.562, "over_the_bulk's": 0.638, "over_the_bare_film's": 1.32, "quanta_with_the_chemical_potential_shifted_by_eV": {"-0.2": 4.16, "-0.1": 3.54, "+0.1": 3.14, "+0.2": 4.28}, "conductivity_over_the_bulk's_if_all_states_had_one_lifetime": 0.334}}, "density_of_states_at_the_chemical_potential_per_eV_and_atom_of_the_conductor": 0.374, "the_bulk's_density_of_states": 0.291, "mean_of_the_two_faces'_work_functions_eV": 4.21, "adsorption_energy_eV_per_atom": -0.44}, "PBEsol": {"lengths_scaled_by": 0.9967, "ballistic_conductance_along": {"[10-1]": {"in_quanta_of_2e2_over_h_per_nm_of_width": 3.16, "per_area_of_the_cross_section_per_fOhm_m2": 0.347, "the_bulk's_per_fOhm_m2": 0.576, "over_the_bulk's": 0.603, "over_the_bare_film's": 1.25, "quanta_with_the_chemical_potential_shifted_by_eV": {"-0.2": 3.91, "-0.1": 3.33, "+0.1": 3.38, "+0.2": 4.25}, "conductivity_over_the_bulk's_if_all_states_had_one_lifetime": 0.297}, "[1-21]": {"in_quanta_of_2e2_over_h_per_nm_of_width": 3.22, "per_area_of_the_cross_section_per_fOhm_m2": 0.353, "the_bulk's_per_fOhm_m2": 0.567, "over_the_bulk's": 0.623, "over_the_bare_film's": 1.28, "quanta_with_the_chemical_potential_shifted_by_eV": {"-0.2": 4.15, "-0.1": 3.6, "+0.1": 3.37, "+0.2": 4.31}, "conductivity_over_the_bulk's_if_all_states_had_one_lifetime": 0.325}}, "density_of_states_at_the_chemical_potential_per_eV_and_atom_of_the_conductor": 0.412, "the_bulk's_density_of_states": 0.31, "mean_of_the_two_faces'_work_functions_eV": 4.22, "adsorption_energy_eV_per_atom": -0.5}, "RPBE": {"lengths_scaled_by": 1.0122, "ballistic_conductance_along": {"[10-1]": {"in_quanta_of_2e2_over_h_per_nm_of_width": 3.26, "per_area_of_the_cross_section_per_fOhm_m2": 0.353, "the_bulk's_per_fOhm_m2": 0.562, "over_the_bulk's": 0.628, "over_the_bare_film's": 1.18, "quanta_with_the_chemical_potential_shifted_by_eV": {"-0.2": 3.93, "-0.1": 3.47, "+0.1": 3.25, "+0.2": 4.1}, "conductivity_over_the_bulk's_if_all_states_had_one_lifetime": 0.312}, "[1-21]": {"in_quanta_of_2e2_over_h_per_nm_of_width": 3.33, "per_area_of_the_cross_section_per_fOhm_m2": 0.36, "the_bulk's_per_fOhm_m2": 0.556, "over_the_bulk's": 0.647, "over_the_bare_film's": 1.22, "quanta_with_the_chemical_potential_shifted_by_eV": {"-0.2": 4.14, "-0.1": 3.73, "+0.1": 3.27, "+0.2": 4.17}, "conductivity_over_the_bulk's_if_all_states_had_one_lifetime": 0.341}}, "density_of_states_at_the_chemical_potential_per_eV_and_atom_of_the_conductor": 0.419, "the_bulk's_density_of_states": 0.328, "mean_of_the_two_faces'_work_functions_eV": 4.06, "adsorption_energy_eV_per_atom": -0.27}}, "agreement_on_the_conductance_per_area": {"[10-1]": {"range_across_methods_as_percent_of_their_mean": 2, "it_is": "below the bulk's in every method"}, "[1-21]": {"range_across_methods_as_percent_of_their_mean": 2, "it_is": "below the bulk's in every method"}}, "inside_the_film": {"about": "In r²SCAN. The shares of the conductance along [10-1] weigh each state by its projections on the atoms' spheres, which favour d orbitals.", "layers": 3, "spacings_of_the_top_layers_in_the_bulk_and_here_A": [[2.359, 2.414], [2.359, 2.432]], "the_cover": {"atoms_per_nm2": 3.5, "height_over_the_conductor's_highest_atom_A": 0.9, "bonds_within_1.25_times_its_shortest_A": {"Al": [1.88, 1.88], "Sc": [2.03]}, "percent_of_the_conductance": 0.6}, "percent_of_the_conductance_by_layer_from_the_top": [["Al3Sc", 31.8], ["Al3Sc", 38.2], ["Al3Sc", 29.4]]}, "structure_in_r²SCAN": {"repeat_A": [[5.7793, 0.0, 0.0], [2.8897, 5.005, 0.0]], "currents'_directions": {"[10-1]": [1.0, 0.0, 0.0], "[1-21]": [0.0, -1.0, 0.0]}, "atoms_A": [["Al", 1.517, 0.727, 7.389], ["Al", 3.014, 3.32, 7.389], ["Al", 4.513, 0.726, 7.435], ["Sc", 5.895, 3.264, 7.639], ["Al", 7.325, 4.091, 9.954], ["Al", 5.895, 1.613, 9.954], ["Al", 4.372, 4.144, 9.853], ["Sc", 3.002, 1.598, 9.819], ["Al", 4.496, 2.463, 12.314], ["Al", 3.0, -0.129, 12.314], ["Al", 1.579, 2.42, 12.33], ["Sc", 0.11, -0.069, 12.277], ["H", -1.441, 0.826, 13.233]]}, "notes_on_the_results": {"doubts": ["Of the bare film. In r²SCAN, PBEsol and RPBE the conductance changes by over half within 0.1 eV of the chemical potential, so a small error in the levels would move it much."]}, "run_times": ["r²SCAN relaxation of a bulk crystal, in VASP (4 atoms): 21 s on 16 vCPUs (AMD EPYC).", "r²SCAN bands of a bulk crystal, in VASP (4 atoms): 249 s on 32 vCPUs (Intel Xeon).", "PBEsol relaxation of a bulk crystal, in VASP, 2 runs (4 atoms): 11 to 19 s each on 16 vCPUs (AMD EPYC).", "PBEsol bands of a bulk crystal, in VASP (4 atoms): 132 s on 32 vCPUs (AMD EPYC).", "RPBE relaxation of a bulk crystal, in VASP, 2 runs (4 atoms): 11 to 17 s each on 16 vCPUs (AMD EPYC).", "RPBE bands of a bulk crystal, in VASP (4 atoms): 50 s on 32 vCPUs (AMD EPYC).", "PBEsol relaxation of a film, in VASP, 10 runs (12 to 13 atoms): 53 to 2,028 s each on 16 vCPUs (AMD EPYC).", "r²SCAN relaxation of a film, in VASP, 3 runs (12 to 13 atoms): 182 to 649 s each on 16 vCPUs (AMD EPYC, Intel Xeon).", "r²SCAN single point of a film, in VASP, 7 runs (12 to 13 atoms): 151 to 650 s each on 16 vCPUs (AMD EPYC, Intel Xeon).", "r²SCAN bands of a film, in VASP, 2 runs (12 to 13 atoms): 1,647 to 13,284 s each on 16 vCPUs (AMD EPYC, Intel Xeon).", "r²SCAN single point of a bulk crystal, in VASP (4 atoms): 198 s on 16 vCPUs (AMD EPYC).", "PBEsol bands of a film, in VASP, 2 runs (12 to 13 atoms): 2,171 to 2,600 s each on 16 vCPUs (AMD EPYC).", "PBEsol single point of a bulk crystal, in VASP (4 atoms): 56 s on 16 vCPUs (AMD EPYC).", "RPBE bands of a film, in VASP, 2 runs (12 to 13 atoms): 1,480 to 4,052 s each on 16 vCPUs (Intel Xeon).", "RPBE single point of a bulk crystal, in VASP (4 atoms): 57 s on 16 vCPUs (Intel Xeon).", "r²SCAN relaxation of a molecule, in VASP, 2 runs (2 atoms): 26 to 31 s each on 16 vCPUs (AMD EPYC).", "r²SCAN single point of a molecule, in VASP (2 atoms): 12 s on 16 vCPUs (AMD EPYC).", "PBEsol single point of a film, in VASP (12 atoms): 77 s on 16 vCPUs (AMD EPYC).", "PBEsol relaxation of a molecule, in VASP, 2 runs (2 atoms): 6 to 11 s each on 16 vCPUs (AMD EPYC, Intel Xeon).", "PBEsol single point of a molecule, in VASP (2 atoms): 7 s on 16 vCPUs (AMD EPYC).", "RPBE single point of a film, in VASP (12 atoms): 140 s on 16 vCPUs (AMD EPYC).", "RPBE relaxation of a molecule, in VASP, 2 runs (2 atoms): 6 to 25 s each on 16 vCPUs (AMD EPYC).", "RPBE single point of a molecule, in VASP (2 atoms): 8 s on 16 vCPUs (AMD EPYC)."]}